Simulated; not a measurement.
{"formula": "Sr5As3F", "space_group": "I4/mcm", "property": "spin–orbit splittings at the band edges", "method": {"name": "r²SCAN with spin–orbit coupling", "program": "dft", "known_error": "In our tests on 11 semiconductors with no atom heavier than tellurium, r²SCAN's split-off energies were typically 5% under the measured ones (in Carrier and Wei, arXiv:cond-mat/0403409), while its gaps are usually too narrow, and its spin splittings have had only one test against measurement (Sakano et al., arXiv:1205.3005)."}, "notes": ["The bands, and so the gap, were made self-consistent with spin–orbit coupling, with no atom moved.", "The crystal has an inversion, which with time reversal keeps every level twofold, so no band's spins are split.", "The remaining notes are on the crystal's structure and ground state.", "The gap in r²SCAN+rVV10 is typically 20 to 30% too narrow, by our tests."], "structure": {"cell": {"a": 8.471, "c": 14.182}, "sites": [["Sr", "4c", 0, 0, 0], ["Sr", "16l", 0.1532, 0.6532, 0.1377], ["As", "4a", 0, 0, 0.25], ["As", "8h", 0.3456, 0.8456, 0], ["F", "4b", 0, 0.5, 0.25]], "relaxed_in": "r²SCAN+rVV10", "starting_structure": "a guess, made by putting other elements into another crystal's structure, and relaxing or resizing it with learned potentials"}, "values": {"r²SCAN_gap_without_the_coupling_eV": 1.32, "r²SCAN_gap_with_the_coupling_eV": 1.25, "valence_top_at": "Γ", "conduction_bottom_at": "Γ", "valence_spin_splitting_meV": 0, "valence_spin_splitting_coefficient_α_eV_Å": 0, "conduction_spin_splitting_meV": 0, "conduction_spin_splitting_coefficient_α_eV_Å": 0}, "ground_state": {"method": "r²SCAN+rVV10", "program": "dft", "energy_above_hull_meV_per_atom": 0, "magnetic_order": "none"}, "notes_on_the_results": {"notes": ["Without the coupling, neither edge is a threefold level that lies clear of the other bands, so no split-off energy is given."]}, "run_times": {"this_property": ["r²SCAN single point, 2 runs (18 atoms): 11 s (16 k-points) and 17 s (75 k-points) on 4 vCPUs (AMD EPYC).", "r²SCAN single point with band energies (18 atoms, 16 k-points, bands at 37 k-points): 11 s on 16 vCPUs (AMD EPYC).", "r²SCAN single point with band energies (18 atoms, 16 k-points, bands at 3 k-points): 13 s on 4 vCPUs (AMD EPYC).", "r²SCAN+SOC single point with band energies (18 atoms, 16 k-points, with a search for the band edges over many further k-points): 34 s on 16 vCPUs (AMD EPYC).", "Together these used 15 vCPU-minutes."]}}